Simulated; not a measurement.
{"formula": "RuIr", "space_group": "Pmmn", "property": "optical response and colour of a metal", "method": {"name": "r²SCAN", "program": "dft", "known_error": "In our tests on 21 metals, its reflectance near 633 nm missed the measured one by 4 percentage points in the median, but by 19 to 28 in copper, TiN and AuAl₂, and in an earlier test by 38 in VN."}, "notes": ["The spectrum is that of independent particles, without local fields or spin–orbit coupling. The free electrons' damping isn't calculated, but taken as 0.1 eV. The transitions between bands are smeared by 0.1 eV, and their lifetimes, which would smooth peaks and dips, are left out.", "A reflectance is a flat surface's at normal incidence, and the colour is that of its mirror reflection in daylight. They and ε are means over polarisations. The film is free-standing and has that mean ε, and the sunlight is AM1.5G. The sphere is far smaller than the wavelength, and a value for a range is a mean over photon energy. The dip is the lowest clear local minimum from 390 to 750 nm, and its place is only rough.", "The lowest plasmon is taken as the first energy at which ε₁ rises through zero with an ε₂ under 2, or under 5 if that zero is sharp."], "structure": {"origin_choice": 2, "cell": {"a": 2.723, "b": 4.315, "c": 4.716}, "sites": [["Ru", "2a", 0.25, 0.25, 0.0822], ["Ir", "2b", 0.25, 0.75, 0.4147]], "relaxed_in": "r²SCAN", "starting_structure": "a calculated one from the Alexandria database"}, "values": {"unscreened_plasma_energy_of_free_electrons_eV": 8.33, "least_unscreened_plasma_energy_over_polarisations_eV": 7.94, "polarisation_of_plasmon_and_onset": "none, as they are those of the mean ε", "lowest_plasmon_eV": null, "interband_onset_eV": null, "reflectance_percent": {"450 nm": 73, "550 nm": 68, "633 nm": 64, "650 nm": 64}, "permittivity_at_633_nm": {"ε1": 1.6, "ε2": 40}, "dip_in_reflectance": {"wavelength_nm": 650, "reflectance_percent": 64}, "interband_ε2": {"0.5 eV": 82, "0.75 eV": 51, "1 eV": 36, "1.25 eV": 43, "1.5 eV": 41, "2 eV": 40, "3 eV": 29, "5 eV": 8.8}, "colour_CIELAB": {"L*": 86, "a*": -2, "b*": -4, "C*": 4}, "sunlight_absorbed_by_an_opaque_piece_percent": 28, "daylight_through_a_10_nm_film_percent": 7, "width_of_hyperbolic_range_eV": 0.0, "absorption_of_a_small_sphere_in_water_um2_per_um3": {"400 to 700 nm": 6.1, "700 to 1350 nm": 3.0}, "mean_interband_ε2_from_800_to_2500_nm": 47}, "ground_state": {"method": "r²SCAN", "program": "dft", "energy_above_hull_meV_per_atom": 21, "magnetic_order": "none"}, "notes_on_the_results": {"notes": ["The free electrons' plasma energy is 8.33 eV (8.3 along a, 8.7 along b and 7.9 along c). The mean ε₁ first rises through zero at 1.88 eV, but with an ε₂ of 39 that is too damped to count as a plasmon. The mean ε has no plasmon up to 24 eV.", "Up to 8 eV, the mean ε₂ of the transitions between bands has a local peak of 51 at 2.4 eV. It is already over 1 at 0.3 eV, the lowest energy that is looked at, so no onset is given.", "At 633 nm, by axis, ε is 9.2 + 40i along a, −14 + 44i along b and 9.6 + 37i along c. Depending on the polarisation, it reflects 62% along a, 71% along b and 60% along c, a contrast of 11 points.", "The absorption of a small sphere of it in water has no strong, clear peak between 0.5 and 5 eV, but rises to 36 μm² per μm³ by 5 eV. The sphere's plasmon needs ε₁ near −3.5 and a small ε₂.", "From 1.65 eV to 2.40 eV, ε₁ is negative for one polarisation and positive for another. But to count as hyperbolic it has to be larger in size than ε₂ in both, and no such range is 0.05 eV wide. Within that stretch it comes nearest at 2.08 eV, where ε is 11 + 45i along a, −14 + 44i along b and 12 + 41i along c.", "The remaining notes are on the crystal's structure and ground state.", "The crystal lies 21 meV per atom above another structure of this formula, one from our own calculations in space group Pmma."]}, "run_times": {"this_property": ["r²SCAN single point with independent-particle optics (4 atoms, 1,078 k-points, 539-point k-mesh for the optics, 74 bands, k·p interpolation between the k-points): 1.8 min on 4 vCPUs (Intel Xeon)."]}}